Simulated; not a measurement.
{"formula": "La2In8Al", "space_group": "P4/mmm", "property": "orbital make-up of the electronic states", "method": {"name": "r²SCAN, with Löwdin's projections of the states", "program": "our DFT code", "known_error": "In our tests on 61 crystals, our DFT code and VASP agreed within 0.05 eV on a centre and 1 point on a share nine times in ten, but another choice of orbitals often changes a share by 10 to 60% of itself, and typically moves a centre by 0.1 eV, or by 0.3 for an early metal's d and 0.7 for a metal's p."}, "notes": ["Our DFT code projects the states on free atoms' orbitals, made orthogonal by Löwdin's method, and our own script averages over energy, so counts and shares are approximate.", "A shell's centre is the mean energy of the middle 80% of its filled states, over all its element's atoms, and its marks are the means around their 10% and 90% points. Its count includes its share of the bonds, so a formally empty shell has one too.", "Energies are from the Fermi level, and states are counted down to −12 eV, or −17 for La 5d, In 5s, In 5p and Al 3p. A shell may have gaps between its marks, so its centre is a mean and needn't be a level. Weight in a distant band can pull a mark far out, and the centre too.", "Densities of states are of both spins, and are converged to about 5%, except beside narrow peaks and in dips. Those at the Fermi level are averaged over about 0.1 eV, so beside a steep edge they take in its tail.", "The rest of the states lies in shells that aren't named, such as most elements' outer s, or in no orbital, as between the atoms. Most metals' empty p shells aren't projected on, so their neighbours' counts and shares take in part of that weight.", "The d shell of La is wide enough to take in part of the neighbours' states, so its weight in the filled states and at the Fermi level can be too high.", "The f shell of La is empty in the free atom, so its count is mixed in from other states, and its weight in the filled states and at the Fermi level depends much on the projection.", "These states are calculated without spin–orbit coupling, which would split In 5p."], "values": {"filled_shells": {"La 5d": {"electrons_per_atom": 2.4, "centre_eV": -2.34, "lower_mark_eV": -5.8, "upper_mark_eV": -0.5}, "La 4f": {"electrons_per_atom": 0.2, "centre_eV": -1.14, "lower_mark_eV": -3.6, "upper_mark_eV": -0.1}, "In 5s": {"electrons_per_atom": 1.2, "centre_eV": -5.17, "lower_mark_eV": -8.0, "upper_mark_eV": -1.6}, "In 5p": {"electrons_per_atom": 1.8, "centre_eV": -2.86, "lower_mark_eV": -7.0, "upper_mark_eV": -0.6}, "Al 3p": {"electrons_per_atom": 2.1, "centre_eV": -4.21, "lower_mark_eV": -7.6, "upper_mark_eV": -1.4}}, "states_at_the_fermi_level_per_eV_per_atom": 0.42, "mean_states_per_eV_per_atom_in_ranges_from_the_fermi_level": {"−1.5 to 0 eV": 0.46, "−0.3 to 0 eV": 0.39, "0 to 0.3 eV": 0.43, "0 to 1.5 eV": 0.58}, "shares_at_the_fermi_level_percent": {"In 5p": 49, "La 5d": 21, "In 5s": 16, "La 4f": 7, "Al 3p": 3, "the rest": 5}, "states_at_the_fermi_level_per_eV_per_atom_of_its_element": {"La 5d": 0.48, "La 4f": 0.15, "In 5s": 0.091, "In 5p": 0.28, "Al 3p": 0.15}}, "structure": {"cell": {"a": 4.878, "c": 12.287}, "sites": [["La", "2g", 0, 0, 0.307], ["In", "2e", 0, 0.5, 0.5], ["In", "2h", 0.5, 0.5, 0.3123], ["In", "4i", 0, 0.5, 0.1248], ["Al", "1a", 0, 0, 0]], "relaxed_in": "r²SCAN", "starting_structure": "a calculated one from the Alexandria database"}, "ground_state": {"method": "r²SCAN", "program": "our DFT code", "energy_above_hull_meV_per_atom": 32, "magnetic_order": "none"}, "notes_on_the_results": {"notes": ["Within 1.5 eV of the Fermi level the density of states, per eV and atom and averaged over about 0.1 eV, is highest (0.85) at the upper end of that range. Within 1.5 eV of the Fermi level it is lowest (0.35) at −0.15 eV."]}, "run_times": {"this_property": ["Our DFT code, r²SCAN single point with density of states (11 atoms, 147 k-points, 1,176-point k-mesh for the density of states): 19 s on 16 vCPUs (AMD EPYC)."]}}